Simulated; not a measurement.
{"formula": "ZrTa2Sn", "space_group": "Cmcm", "property": "Mössbauer parameters", "of": {"nucleus": "119Sn"}, "method": {"name": "r²SCAN", "program": "dft", "known_error": "In our tests its isomer shifts missed 27 measured ones by 0.12 mm/s on average, and its splittings were typically a quarter off, and too large for tin(II)."}, "notes": ["The parameters are for atoms at rest. Velocities are for the γ ray of 23.87 keV. The splitting has the sign of eQVzz, for the excited level's tabulated quadrupole moment Q of −132 mb (Stone, IAEA, INDC(NDS)-0833, 2021).", "The isomer shift is against CaSnO₃ or SnO₂, from the density at the nucleus by a straight line that is fitted to the measured shifts of 27 sites. How well it ranks similar crystals hasn't been tested.", "Spin–orbit coupling is left out, which can move the gradients at and beside Ta and Sn. In our tests it moved some heavy elements' by next to nothing, and Bi's in Bi₂Se₃ by over half.", "Where the asymmetry is near 1, the signs and Vzz's axis say little."], "structure": {"cell": {"a": 4.287, "b": 20.366, "c": 3.751}, "sites": [["Zr", "4c", 0, 0.1936, 0.25], ["Ta", "4c", 0, 0.5543, 0.25], ["Ta", "4c", 0, 0.9428, 0.25], ["Sn", "4c", 0, 0.3388, 0.25]], "relaxed_in": "r²SCAN", "starting_structure": "a calculated one from the Alexandria database"}, "values": {"sites": {"Sn": {"isomer_shift_mm_per_s": 1.63, "quadrupole_splitting_mm_per_s": -0.24, "Vzz_1e21_V_per_m2": 2.56, "asymmetry": 0.87, "Vzz_axis": "along c"}}}, "ground_state": {"method": "r²SCAN", "program": "dft", "energy_above_hull_meV_per_atom": 56, "magnetic_order": "none"}, "notes_on_the_results": {"notes": ["By Löwdin's projections, Sn's valence shell holds 1.31 s and 3.22 p electrons, of which the p orbital along the axis of Vzz holds 1.02 electrons, and the two across it 1.10 each on average. These counts move charge from anions to cations, so they compare only between sites with like neighbours, and to about 0.03 electron. In our tests an imbalance of under 0.2 electron followed the gradient poorly. In a few test crystals an s electron was worth about +3.6 mm/s of shift, and a p electron −0.4."]}, "run_times": {"this_property": ["r²SCAN single point with electric field gradients, 2 runs (8 atoms): 14 s (1,152 k-points) and 21 s (2,520 k-points) on 16 vCPUs (AMD EPYC).", "r²SCAN single point (8 atoms, 528 k-points): 28 s on 4 vCPUs (AMD EPYC).", "Together these used 11 vCPU-minutes."]}}